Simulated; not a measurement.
{"formula": "TlErMo2O8", "space_group": "P-3m1", "property": "effective masses", "method": {"name": "r²SCAN without spin–orbit coupling or phonons, as the bare bands' conductivity masses, averaged over each edge's carriers at 300 K", "program": "Our DFT code and BoltzTraP2 26.3.1", "known_error": "We have no test with 4f electrons in the core, and in our tests against HSE06 with spin–orbit coupling, r²SCAN's mean masses were 8% off for the electrons of 12 semiconductors and 13% off for the holes of nine, which were mostly too light."}, "notes": ["A carrier's mass is the harmonic mean over directions.", "The distance to the next band is the least at one k-point, among the states within 0.1 eV of the edge.", "Spin–orbit coupling on its heavy atoms can change the masses markedly.", "Real 4f levels, which are left out, can lie within the gap, and then take the place of a band edge.", "The remaining notes are on the crystal's structure and ground state.", "Er is calculated as trivalent, with its 4f electrons held in the core, so their moment and levels are left out. Its PAW file is pslibrary's, regenerated with an added f projector that was set by agreement with VASP.", "The gap in r²SCAN is usually too narrow, but the 4f levels that are left out, above all Pr's and Tb's, can really lie inside a wide gap, and make the real one narrower still.", "The ground state's values with spin–orbit coupling are our DFT code's without it, plus the changes that VASP finds in r²SCAN, since our DFT code can't add it with our PAW files that hold 4f electrons in the core."], "structure": {"cell": {"a": 5.95, "c": 7.514}, "sites": [["Tl", "1a", 0, 0, 0], ["Er", "1b", 0, 0, 0.5], ["Mo", "2d", "1/3", "2/3", 0.2426], ["O", "2d", "1/3", "2/3", 1.0137], ["O", "6i", 0.1698, 0.8302, 0.3196]], "relaxed_in": "r²SCAN", "starting_structure": "a calculated one from the Open Quantum Materials Database"}, "values": {"electron_mass_mₑ": 1.7, "electron_masses_by_direction_mₑ": {"in the ab plane": 1.2, "along c": 38}, "electron_density_of_states_mass_mₑ": 4.8, "effective_density_of_conduction_states_at_300_K_per_cm3": 2.6e+20, "conduction_bottom_at": "A", "distance_to_the_next_conduction_band_eV": 0.0, "hole_mass_mₑ": 1.8, "hole_masses_by_direction_mₑ": {"in the ab plane": 5.0, "along c": 0.81}, "hole_density_of_states_mass_mₑ": 2.2, "effective_density_of_valence_states_at_300_K_per_cm3": 8.3e+19, "valence_top_at": "A", "distance_to_the_next_valence_band_eV": 0.19}, "ground_state": {"method": "r²SCAN", "program": "our DFT code", "energy_above_hull_meV_per_atom": 26, "magnetic_order_without_4f_moments": "none"}, "notes_on_the_results": {"notes": ["Two bands meet at the conduction bottom, to within 5 meV.", "The remaining notes are on the crystal's structure and ground state.", "The crystal lies 26 meV per atom above another structure of this formula, one from the Materials Project in space group Pbcn."]}, "run_times": {"this_property": ["Our DFT code, r²SCAN single point with band energies, 2 runs (12 atoms, 48 k-points): 6 s (bands at 1 k-point) and 19 s (bands at 38 k-points) on 4 vCPUs (Intel Xeon).", "Our DFT code, r²SCAN single point with band energies, 4 runs (12 atoms, 48 k-points): from 9 s to 15 s (both of those: bands at 320 k-points) on 16 vCPUs (Intel Xeon), summing to 46 s.", "BoltzTraP2, band interpolation and Boltzmann transport (12 atoms, 11 bands, 431 irreducible k-points): 6 s on 4 vCPUs (AMD EPYC).", "Together these used 14 vCPU-minutes."]}}